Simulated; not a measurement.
{"title": "A matched pair for the selective deposition of HfO₂: HfCl₄, with no inhibitor, on hydroxylated SiGe and on SiO₂", "precursor": "HfCl₄ [hafnium tetrachloride]", "series": ["Selective deposition: HfCl₄ [hafnium tetrachloride], with no inhibitor, on two surfaces. The first is each member in turn, and the second is amorphous SiO₂ with 4.1 OH per nm²", "Selective deposition: each precursor, with no inhibitor, on two surfaces. The first is Si₀.₅Ge₀.₅(100), with OH on each dimer's Si and H on its Ge, on alternate sides of the row, and the second is amorphous SiO₂ with 4.1 OH per nm²"], "method": "Plane-wave PAW DFT, on periodic slabs. Learned potentials quenched any glass and proposed the poses and paths, and r²SCAN+rVV10 refined the lowest, so it gives the structures, bond lengths and charges. The other functionals' energies are single points on those structures, with hybrids only where the slab has a gap. A lower pose or path may exist, and only a few sorts of first reaction were searched.", "known_errors": "Such calculations failed our test of whether they predict a measured selectivity. A kinetic rule, which we fixed beforehand, turned their energies into a call of growth on one surface, on the other, or with no selectivity. It was right for 22 of 50 published cases (44%), where always saying “no selectivity” is right for 25. Of the 25 selective cases it got 6 and had 3 backwards, and it called 9 of the other 25 selective. Where all the functionals agreed it was right for 19 of 38. On 24 further cases it got 11, as does that same guess. This tests the slabs, the energies and that rule together, and says nothing of any one energy's accuracy. The simpler comparisons of rates that are given here weren't tested themselves, and neither they nor the methods' agreement should be read as a forecast of whether or where a film grows. Each surface is one small, ideal patch, which is taken to stay as it is. A rate is that of the most reactive site that was found, however scarce, so a face with few such sites can seem as reactive as one with many. Steps, grain boundaries, dirt, later reactions, the precursor's decomposition in the gas and the growth of nuclei are left out, so a ratio of first steps' rates isn't a film's selectivity. This method's transition states missed our check against measurements: r²SCAN+rVV10 put 18 of 19, mostly of small molecules on silicon and metals, lower against the gas than experiments do, and was off by 0.38 eV on average (76% of their mean size, or 3.7 decades in a rate at 250 °C), and rev-vdW-DF2 by 0.30 eV (59%). A second check judged r²SCAN+rVV10's mean errors by pass marks that we fixed beforehand. Its measurements are mostly of small molecules, and its desorptions mostly of weakly bound ones, near 200 K. The 55 free-energy barriers to desorption from metals were 22% off, mostly too high, which passes, but is no better than guessing one value for all (rev-vdW-DF2 was 30% off, mostly too low, and misses). Without Au and Ag r²SCAN+rVV10's error is 32%, which would miss. The 31 on bare oxides and graphite were 18% off, which passes (rev-vdW-DF2 was 29% off, and misses). The 20 prefactors of desorption were 1.5 decades off, mostly too high, which only just passes, but is no better than guessing one value for all. The 16 free-energy barriers to a first reaction on metals were 26% off, mostly too low, which misses (rev-vdW-DF2 was 26% off, mostly too low, and misses). The 14 free-energy barriers to a layer's decomposition on metals were 51% off, mostly too high, which misses, and is no better than guessing one value for all (rev-vdW-DF2 was 50% off, and misses). The worst was four times too high, in a perfect layer that left its fragments no free site, and 3 more layers gave no value. The 10 chances that a precursor reacts at a collision were 4.2 decades off, too high in 8, which misses, and is no better than guessing one value for all (rev-vdW-DF2 was 4.0 decades off, too high in 8, and misses). About half of those references are our estimates from the dose that saturates a face, whereas the calculation is for its best site. The 12 chances that H₂ or CH₄ reacts at a collision with a metal were 1.6 decades off, too high in 12, which passes (rev-vdW-DF2 was 1.0 decades off, too high in 10, and passes). The 43 full layers' densities were 27% off, which misses. On metals the outcome was right for 42 of 43 molecules that react on heating, and 18 of 27 that leave whole, which misses. Another 5 of its slowest cases hadn't ended. No rate was checked for a precursor of Mo, Ru or Hf, on a native oxide, or for any precursor on a layer. The SiO₂ slab isn't in its lowest form. The values here count from the slab as it was prepared, unless they say otherwise.", "definitions": "Energies are electronic ones, in eV, with no zero-point term. A binding energy, a top and a reaction energy count from the surface and the molecule apart, and are negative where they lie lower. A reaction's top is its highest saddle, or what stands in for one, and its products may lie higher still. Its barrier is that top above the whole molecule's bound state, as it's given. No barrier was searched between that state and the gas or a path's start, so the desorption barrier is taken as the binding's size. A reaction's values are those of the site where its path was followed, and its product may lie lower at another. A table of the fastest reaction's rates takes each method's own fastest at each temperature. A star marks what is bound to the surface, and ·H a molecule or ligand that has taken up a hydrogen.", "rates": {"about": "Rates are by transition-state theory, from each named method's energies on r²SCAN+rVV10's structures, with a value for each temperature. The spread is the range of the methods' logarithms. rev-vdW-DF2 and optB88-vdW are close kin, so their agreement shows little. Gases are ideal, with their translation, rigid rotation, symmetry number and spin. Calculated vibrations are r²SCAN+rVV10's harmonic ones, of the whole molecule and of the surface's light atoms that it engages. A small imaginary one counts as real, and any under 50 cm⁻¹ is raised to that. Estimated vibrations come from a rule of ours, which turns a gas's rigid motions into soft vibrations and is fitted to calculated ones, so their prefactors are only typical ones. On 919 calculated states, most of them outside that fit, it misses the free energy's thermal part by 12% on average (about 13-fold in a rate at 280 °C), and by far more with bulky ligands, so it's shifted to match a like calculated state where there is one. Every site is taken to cover 0.2 nm², to match the calculated one, to ignore its neighbours and to trap each molecule that strikes it while it's empty. Desorption follows from that by detailed balance. “At once” marks a constant over kT/h, about 10¹³ s⁻¹, where this theory fails and no spread is given. A reaction's rate is how fast an unreacted site is converted for good, if that were its only reaction. A product can fall back until its by-product leaves, or until a further step uses it up, which is assumed to take a second. Only the time that a site spends unreacted is counted, so a rate can exceed that step's. The rate includes the wait for a molecule, so it can't exceed the collisions, and methods that all reach that limit may still differ on the barrier. Tunnelling, other conformers and a weakly bound molecule's free gliding are left out, so the spread isn't the whole error. These are single steps on an ideal face, and not rates of growth.", "celsius": [150, 250, 350], "pressures_Pa": {"precursor": 10}}, "surfaces": {"hydroxylated SiGe": {"is": "Si₀.₅Ge₀.₅(100), with OH on each dimer's Si and H on its Ge, on alternate sides of the row", "note": "The alloy is one random arrangement, with each layer half Ge and every dimer Si–Ge, whereas Ge gathers at a real face.", "slab's_band_edges_from_the_vacuum_eV": {"r²SCAN+rVV10": {"highest_filled": -4.72, "lowest_empty": -3.24}, "HSE06-D3(BJ)": {"highest_filled": -4.98, "lowest_empty": -3.09}}}, "SiO₂": {"is": "amorphous SiO₂ with 4.1 OH per nm²", "note": "This is one patch of 1.5 nm² of one glass, whose sites differ from each other and from other patches'. It has strained small rings, and hollows about 5 Å deep.", "slab's_band_edges_from_the_vacuum_eV": {"r²SCAN+rVV10": {"highest_filled": -8.15, "lowest_empty": -1.93}, "HSE06-D3(BJ)": {"highest_filled": -9.09, "lowest_empty": -1.75}}}}, "precursor_on_the_clean_surfaces": {"hydroxylated SiGe": {"cell": "1.22 nm², 84 atoms before the gas, 2×2 k-points and 540 eV", "whole_molecule": {"held_by": "1 bond between its Hf and the face's O and 2 hydrogen bonds between its Cl and the face's H", "shortest_distances_Å": {"its Hf to the face's O": 2.26, "its Cl to the face's H": 2.32}, "binding_energy_eV": {"r²SCAN+rVV10": -1.21, "rev-vdW-DF2": -1.05, "optB88-vdW": -1.22, "HSE06-D3(BJ)": -1.36, "ωB97M-V": -1.35, "spread": "0.31 eV (26%)"}, "vibrations": "calculated", "desorption": {"log10_prefactor_per_second_at_250_C": 17.1, "log10_rate_constant_per_second": {"r²SCAN+rVV10": [4.0, 6.5, 8.2], "rev-vdW-DF2": [5.9, 8.1, 9.5], "optB88-vdW": [3.9, 6.5, 8.2], "HSE06-D3(BJ)": [2.2, 5.1, 7.0], "ωB97M-V": [2.3, 5.2, 7.1], "spread": [3.7, 3.0, 2.5]}}}, "fastest_reaction_by_r²SCAN+rVV10_at_250_C": {"equation": "O–H* + HfCl₄ → O–HfCl₃* + HCl", "sort": "exchange of its Cl with the face's O–H", "lengths_at_its_top_Å": {"O–H, parting": 1.4, "H–Cl, forming": 1.43, "Hf–O, forming": 1.99}, "barrier_eV": {"r²SCAN+rVV10": 0.74, "rev-vdW-DF2": 0.66, "optB88-vdW": 0.69, "HSE06-D3(BJ)": 0.78, "ωB97M-V": 0.92, "spread": "0.26 eV (35%)"}, "reaction_energy_with_the_by_product_in_the_gas_eV": {"r²SCAN+rVV10": -0.36, "rev-vdW-DF2": -0.36, "optB88-vdW": -0.47, "HSE06-D3(BJ)": -0.53, "ωB97M-V": -0.45, "spread": "0.17 eV (47%)"}, "desorption_barrier_of_the_by_product_eV": {"r²SCAN+rVV10": 0.47, "rev-vdW-DF2": 0.42, "optB88-vdW": 0.48, "HSE06-D3(BJ)": 0.46, "ωB97M-V": 0.44, "spread": "0.06 eV (13%)"}, "vibrations": "calculated", "log10_prefactor_per_second_at_250_C": 12.8}, "log10_rate_of_the_fastest_reaction_per_site_per_second": {"r²SCAN+rVV10": [4.1, 4.0, 3.6], "rev-vdW-DF2": [4.1, 3.6, 3.0], "optB88-vdW": [4.1, 4.1, 3.8], "HSE06-D3(BJ)": [4.1, 4.1, 4.0], "ωB97M-V": [3.4, 3.8, 3.4], "spread": [0.7, 0.5, 1.0]}, "other_reactions": [{"equation": "HfCl₄ → HfCl₃* + Cl*, opening one of the face's Si–Si bonds", "notes_on_the_results": {"doubts": ["At 250 °C its product mostly falls back.", "A path with a saddle 1.66 eV lower was passed over, for its poorer product or its other stages."]}}]}, "SiO₂": {"cell": "1.45 nm², 101 atoms before the gas, 1×1 k-points and 540 eV", "whole_molecule": {"held_by": "2 bonds between its Hf and the face's O and 2 hydrogen bonds between its Cl and the face's H", "shortest_distances_Å": {"its Hf to the face's O": 2.32, "its Cl to the face's H": 2.36}, "its_most_stretched_bond": "Hf–Cl, by 6%", "bader_charge_of_the_bound_molecule_e": -0.04, "binding_energy_eV": {"r²SCAN+rVV10": -1.32, "rev-vdW-DF2": -1.03, "optB88-vdW": -1.28, "HSE06-D3(BJ)": -1.36, "ωB97M-V": -1.44, "spread": "0.41 eV (31%)"}, "vibrations": "calculated", "desorption": {"log10_prefactor_per_second_at_250_C": 17.4, "log10_rate_constant_per_second": {"r²SCAN+rVV10": [3.0, 5.7, 7.6], "rev-vdW-DF2": [6.4, 8.5, 9.9], "optB88-vdW": [3.5, 6.2, 8.0], "HSE06-D3(BJ)": [2.5, 5.4, 7.3], "ωB97M-V": [1.6, 4.6, 6.7], "spread": [4.8, 3.9, 3.2]}}}, "fastest_reaction_by_r²SCAN+rVV10_at_250_C": {"equation": "O–H* + HfCl₄ → O–HfCl₃* + HCl", "sort": "exchange of its Cl with the face's O–H", "lengths_at_its_top_Å": {"O–H, parting": 1.39, "H–Cl, forming": 1.43, "Hf–O, forming": 2.1}, "barrier_eV": {"r²SCAN+rVV10": 0.59, "rev-vdW-DF2": 0.57, "optB88-vdW": 0.59, "HSE06-D3(BJ)": 0.63, "ωB97M-V": 0.72, "spread": "0.15 eV (25%)"}, "reaction_energy_with_the_by_product_in_the_gas_eV": {"r²SCAN+rVV10": -0.56, "rev-vdW-DF2": -0.43, "optB88-vdW": -0.59, "HSE06-D3(BJ)": -0.66, "ωB97M-V": -0.67, "spread": "0.24 eV (43%)"}, "desorption_barrier_of_the_by_product_eV": {"r²SCAN+rVV10": 0.5, "rev-vdW-DF2": 0.4, "optB88-vdW": 0.49, "HSE06-D3(BJ)": 0.43, "ωB97M-V": 0.49, "spread": "0.10 eV (20%)"}, "vibrations": "calculated", "log10_prefactor_per_second_at_250_C": 12.5}, "log10_rate_of_the_fastest_reaction_per_site_per_second": {"r²SCAN+rVV10": [4.2, 4.1, 4.0], "rev-vdW-DF2": [4.1, 3.7, 3.1], "optB88-vdW": [4.2, 4.1, 4.0], "HSE06-D3(BJ)": [4.2, 4.1, 4.0], "ωB97M-V": [4.1, 4.1, 4.0], "spread": [0.1, 0.4, 0.9]}}}, "comparison": {"about": "These are calculated steps on ideal slabs, and no forecast of whether or where a film grows, even where the methods agree. A rule that we built on such steps called 22 of 50 published cases of selective deposition rightly (44%), where always saying “no selectivity” gets 25. What follows comes from the same states as the rates above. The precursor's uptake is how often an empty site gains it for at least a second. Where the bound molecule stays that long, every collision is assumed to count, less any that a calculated saddle before that state turns back. Otherwise it's the collisions times the chance of its likeliest reaction that leaves its central atom there. It has a range where a product can fall back or carry that atom off, or where the whole molecule, if it ignored its neighbours, would fill most sites but leaves within a second, as the further step that uses that state up takes a second or no time. Where r²SCAN+rVV10 has a by-product leave within that second, its calculated exit is the further step, and gives no range.", "log10_of_the_precursor's_uptake_on_hydroxylated SiGe_over_that_on_SiO₂": {"r²SCAN+rVV10": [0.0, -0.1, -0.5], "rev-vdW-DF2": [0.0, -0.1, 0.0], "optB88-vdW": [0.0, 0.0, -0.2], "HSE06-D3(BJ)": [0.0, 0.0, -0.1], "ωB97M-V": [0.0, -0.2, -0.6], "spread": [0.0, 0.2, 0.6]}, "at_250_C": "By r²SCAN+rVV10, on hydroxylated SiGe the precursor is taken up by reacting (O–H* + HfCl₄ → O–HfCl₃* + HCl), at about 10^4 s⁻¹. On SiO₂ the precursor is taken up by reacting (O–H* + HfCl₄ → O–HfCl₃* + HCl), at about 10^4 s⁻¹. Its calculated uptake is within tenfold on the two by all 5 methods. It's over 1 s⁻¹ on both by all 5 methods."}, "run_times": {"about": "Measured hours of all the calculations that this pair draws on, most of which other records share. A card is a GPU.", "programs": ["dft", "dft", "PET-MAD-S 1.6.0", "simple-dftd3 1.7"], "r²SCAN+rVV10": {"core_hours": 121.11}, "rev-vdW-DF2": {"core_hours": 5.6}, "optB88-vdW": {"core_hours": 7.87}, "HSE06-D3(BJ)": {"core_hours": 50.47, "card_hours": 0.02}, "ωB97M-V": {"core_hours": 88.6, "card_hours": 0.05}, "searches, and other runs": {"core_hours": 118.08, "card_hours": 0.12}}}